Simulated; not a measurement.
{"formula": "C4H10N8O6", "space_group": "P-1", "property": "band gap", "method": {"name": "HSE06, without phonons or spin–orbit coupling, but for the values that name the coupling", "program": "dft", "known_error": ""}, "notes": ["Coordinates of k are in the reciprocal axes of the conventional cell."], "values": {"band_gap_eV": 2.91, "gap_type": "direct", "valence_top_at": "zone-boundary point k = (0.5, 0, 0)", "conduction_bottom_at": "zone-boundary point k = (0.5, 0, 0)", "least_direct_gap_eV": 2.91, "band_gap_with_spin_orbit_eV": 2.91}, "structure": {"cell": {"a": 4.874, "b": 7.308, "c": 14.009, "alpha": 76.83, "beta": 81.82, "gamma": 82.66}, "sites": [["C", "2i", 0.064, 0.2558, 0.1367], ["C", "2i", 0.0805, 0.7417, 0.3401], ["C", "2i", 0.1068, 0.7337, 0.2365], ["C", "2i", 0.1686, 0.687, 0.4964], ["H", "2i", 0.1157, 0.6498, 0.7415], ["H", "2i", 0.1311, 0.6824, 0.9877], ["H", "2i", 0.2049, 0.1445, 0.4659], ["H", "2i", 0.2063, 0.2177, 0.2718], ["H", "2i", 0.2929, 0.1443, 0.0275], ["H", "2i", 0.2901, 0.5708, 0.8941], ["H", "2i", 0.4356, 0.0874, 0.1391], ["H", "2i", 0.4406, 0.5631, 0.3922], ["H", "2i", 0.4136, 0.9892, 0.6389], ["H", "2i", 0.4443, 0.785, 0.622], ["O", "2i", 0.0978, 0.1887, 0.9084], ["O", "2i", 0.2736, 0.6272, 0.5753], ["O", "2i", 0.2915, 0.0741, 0.7831], ["O", "2i", 0.3747, 0.631, 0.1049], ["O", "2i", 0.4465, 0.1193, 0.3674], ["O", "2i", 0.4937, 0.46, 0.7494], ["N", "2i", 0.0549, 0.2806, 0.2283], ["N", "2i", 0.0666, 0.197, 0.5187], ["N", "2i", 0.1002, 0.1731, 0.822], ["N", "2i", 0.1245, 0.1631, 0.6139], ["N", "2i", 0.1395, 0.665, 0.9176], ["N", "2i", 0.2636, 0.6493, 0.4054], ["N", "2i", 0.2762, 0.1487, 0.0996], ["N", "2i", 0.3353, 0.6323, 0.1943]], "relaxed_in": "r²SCAN+rVV10", "starting_structure": "a measured one from the Crystallography Open Database"}, "ground_state": {"method": "r²SCAN+rVV10", "program": "dft", "energy_above_hull_meV_per_atom": 311, "band_gap_eV": 2.1, "magnetic_order": "none"}, "notes_on_the_results": {"notes": ["Spin–orbit coupling doesn't change the gap in r²SCAN on this structure, and so is taken not to change HSE06's.", "The remaining notes are on the crystal's structure and ground state.", "Its volume ends 5% smaller than in the measured structure from which it began. The calculation leaves out thermal and zero-point expansion."]}, "run_times": {"this_property": ["HSE06 single point with band energies (56 atoms, 24 k-points, bands at 4 k-points): 48 s on 32 vCPUs (Intel Xeon).", "r²SCAN single point, 2 runs (56 atoms): 5 s (24 k-points) and 29 s (96 k-points) on 16 vCPUs.", "r²SCAN single point with band energies, 3 runs (56 atoms, 24 k-points): from 19 s (bands at 30 k-points) to 41 s (bands at 124 k-points) on 16 vCPUs (Intel Xeon), summing to 82 s.", "r²SCAN+SOC single point with band energies (56 atoms, 24 k-points, with a search for the band edges over many further k-points): 49 s on 16 vCPUs (Intel Xeon).", "Together these used 70 vCPU-minutes.", "Of these, the runs added for a study of the band edges with spin–orbit coupling (methods run: r²SCAN, r²SCAN+SOC) used 44 vCPU-minutes.", "A calculation may also rest on runs that weren't added for it."]}}